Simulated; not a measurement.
{"formula": "CaNi2Cu", "space_group": "R-3m", "property": "relaxed structure and formation energy", "method": {"name": "r²SCAN", "program": "dft", "known_error": "On alloys and other crystals with few anions or none in our tests, it missed measured formation enthalpies by 0.05 eV per atom and volumes by 1.5% on average. Its competing phases and elements may have used any of our builds. Put on one zero, their energies agreed within 0.13 meV per atom in nine of ten, but about one magnetic run in fifty ended in another state."}, "notes": ["A learned potential took the relaxation's first steps, and DFT finished it. No distortion of lower symmetry was looked for, except any that an order of spins or orbitals brings, so the crystal may be unstable against one.", "The hull is built from a list of measured and predicted phases of these elements, in the same method. Most of those were relaxed by a learned potential and then loosely by DFT, which in a few left the potential's cell as it was.", "In our tests the cohesive energies of 22 transition metals missed by 0.4 eV per atom on average, and a compound carries its elements' errors in proportion.", "The states at the Fermi level are averaged over about 0.1 eV.", "A label such as Ca1 counts that element's sites, in the structure's order.", "The formation energy is relative to fcc Ca, ferromagnetic fcc Ni and fcc Cu.", "Our list of phases has no other structure of this formula, so none was compared."], "values": {"formation_energy_eV_per_atom": -0.117, "energy_above_hull_meV_per_atom": 2, "cohesive_energy_eV_per_atom": 3.94, "band_gap_eV": 0.0, "states_at_fermi_level_per_eV_per_atom": 0.62, "unenhanced_sommerfeld_coefficient_mJ_per_K2_per_mol_of_atoms": 1.46, "density_g_per_cm3": 6.31, "volume_Å3_per_atom": 14.54, "magnetic_order": "none", "dimensions_of_bonding": 3, "is_polar": false, "nearest_neighbours_Å": {"Ni–Cu": 2.44, "Ca–Ni": 2.86, "Ca–Cu": 2.88}, "neighbours": {"Ca1": "6 Cu at 2.88 Å, 12 Ni at 3.18 Å and 2 Ca at 3.38 Å", "Ca2": "9 Ni (6 at 2.86 and 3 at 3.09 Å), 3 Cu at 2.96 Å and 4 Ca (3 at 3.18 and 1 at 3.38 Å)", "Ni": "3 Cu (1 at 2.44, 1 at 2.45 and 1 at 2.52 Å), 4 Ni (2 at 2.49 and 2 at 2.50 Å) and 5 Ca (2 at 2.86, 1 at 3.09 and 2 at 3.18 Å) [icosahedron]", "Cu1": "6 Ni at 2.52 Å and 6 Ca at 2.96 Å [icosahedron]", "Cu2": "6 Ni (3 at 2.44 and 3 at 2.45 Å), 3 Ca at 2.88 Å and 3 Cu at 2.88 Å"}, "lowest_mixture_of_other_formulas": [{"formula": "Ca3Ni7Cu2", "space_group": "R-3m", "share_of_atoms": 0.667, "formation_energy_eV_per_atom": -0.12, "structure_is_from": "OQMD"}, {"formula": "CaCu5", "space_group": "P6/mmm", "share_of_atoms": 0.167, "formation_energy_eV_per_atom": -0.115, "structure_is_from": "the Materials Project"}, {"formula": "CaNi2", "space_group": "Fd-3m", "share_of_atoms": 0.167, "formation_energy_eV_per_atom": -0.121, "structure_is_from": "the Materials Project"}], "energy_above_that_mixture_meV_per_atom": 2}, "structure": {"cell": {"a": 4.991, "c": 24.261}, "sites": [["Ca", "3a", 0, 0, 0], ["Ca", "6c", 0, 0, 0.1391], ["Ni", "18h", 0.1667, 0.8333, 0.2518], ["Cu", "3b", 0, 0, 0.5], ["Cu", "6c", 0, 0, 0.3329]], "relaxed_in": "r²SCAN", "before_relaxation": {"source": "a calculated one from the Open Quantum Materials Database", "space_group": "R-3m", "cell": {"a": 5.023, "c": 24.414}, "sites": [["Ca", "3a", 0, 0, 0], ["Ca", "6c", 0, 0, 0.1395], ["Ni", "18h", 0.1665, 0.8335, 0.2514], ["Cu", "3b", 0, 0, 0.5], ["Cu", "6c", 0, 0, 0.3331]]}}, "notes_on_the_results": {"notes": ["The relaxed crystal is itself among the listed phases, one from OQMD.", "No lower state came from starting with parallel or opposed spins."]}, "run_times": {"relaxation_and_ground_state": ["The learned potential PET-OMat, first guess at the structure, which DFT may not use (12 atoms): 8 s on 4 vCPUs (AMD EPYC).", "r²SCAN single point, 7 runs (12 atoms): from 9 s (64 k-points, spin-polarised) to 32 s (196 k-points, spin-polarised, light settings) on 4 vCPUs (AMD EPYC), summing to 2.4 min.", "r²SCAN single point, 4 runs (spin-polarised, light settings): from 17 s to 21 s (both of those: 12 atoms, 196 k-points) on 16 vCPUs (AMD EPYC), summing to 73 s.", "r²SCAN relaxation (12 atoms, 256 k-points, 5 steps): 11 s on 16 vCPUs (AMD EPYC).", "r²SCAN single point with band energies (12 atoms, 256 k-points, bands at 150 k-points): 14 s on 16 vCPUs (AMD EPYC).", "Together these used 36 vCPU-minutes."]}}